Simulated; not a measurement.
{"formula": "Dy3ReO7", "space_group": "C222_1", "property": "altermagnetism and spin splitting", "method": {"name": "r²SCAN", "program": "our DFT code", "known_error": "Its classing of a given order agreed with a second analysis for all 137 antiferromagnets in our tests, and r²SCAN overstated the largest splitting by 40% in the one metal that we set against photoemission (Yang et al., arXiv:2405.12575)."}, "notes": ["A mean splitting is over a k-mesh with points where symmetry allows no splitting, which in our tests made it typically 5% too low, and can hide most of a small one.", "The class leaves out the moments of the 4f electrons that are held in the core, and so holds only while those have no order of their own.", "The remaining notes are on the crystal's structure and ground state.", "Dy is calculated as trivalent, with its 4f electrons held in the core, so their moment and levels are left out. Its PAW file is pslibrary's, regenerated with an added f projector that was set by agreement with VASP.", "r²SCAN can choose the wrong magnetic order, or give one to a crystal that really has none."], "caution": "The crystal's structure or ground state is in some doubt; see the notes after the results.", "values": {"is_altermagnet_without_4f_moments": true, "largest_spin_moment_within_a_sphere_without_4f_moments_μB": 0.83, "wave_type": "d", "mean_splitting_in_the_top_1_eV_of_filled_states_eV": 0.013, "mean_splitting_in_the_bottom_1_eV_of_empty_states_eV": 0.004, "largest_splitting_in_those_filled_states_eV": 0.093, "is_clearly_below_other_sorts_of_order": true, "best_other_order_less_best_altermagnet_meV_per_magnetic_atom": 1.8}, "structure": {"cell": {"a": 7.481, "b": 10.454, "c": 7.38}, "sites": [["Dy", "4a", 0.0397, 0, 0], ["Dy", "8c", 0.2316, 0.2681, 0.7576], ["Re", "4a", 0.5021, 0, 0], ["O", "4b", 0, 0.1302, 0.25], ["O", "4b", 0, 0.574, 0.25], ["O", "4b", 0, 0.8635, 0.25], ["O", "8c", 0.174, 0.3703, 0.0391], ["O", "8c", 0.2034, 0.378, 0.4764]], "relaxed_in": "r²SCAN", "starting_structure": "a calculated one from the Materials Project"}, "ground_state": {"method": "r²SCAN", "program": "our DFT code", "energy_above_hull_meV_per_atom": 25, "magnetic_order_without_4f_moments": "antiferromagnetic"}, "notes_on_the_results": {"notes": ["In the calculated order, spins are opposed in all of the Re–Re pairs at 3.69 Å. The real crystal's pattern can be another.", "It is an altermagnet, of d-wave type. No translation or inversion takes one spin's atoms to the other's, but a twofold rotation does. So the two spins' bands are split, with a sign that changes across two surfaces through Γ. Of the orders that were searched, the best that isn't an altermagnet lies 2 meV per Re higher. That compares the best order of each sort on the structure and k-points of the search's rougher runs, and so leaves out what each gains by relaxing. An order that alternates from cell to cell is no altermagnet. For each of the 5 distinct ways to double the cell, the one that is most like this order was also run, with no atom moved from this order's own relaxed structure. The lowest of those, which alternates across the (110) planes, lies 1.8 meV per Re higher. The energy that is given for the best other order counts the lowest of the doubled cells too.", "The splittings leave out spin–orbit coupling, and are between each band and the same band of the other spin at its k-point. The largest splitting found in the top 1 eV of the filled states is 0.093 eV, between −0.18 and −0.09 eV from the valence top, at a point near k = (0, 0.57, 0.25). Bands are paired in order of energy, which understates a splitting where they cross. Here k is in the reciprocal axes of the conventional cell. Spin–orbit coupling can quench or turn the moments of Re, so the real order is unsure.", "The remaining notes are on the crystal's structure and ground state.", "Learned potentials relaxed some other structures of this formula and put them higher, and DFT didn't calculate them, so one may still be lower.", "Without a U, the gap in r²SCAN of a compound with moments on an open d shell can be several times too narrow.", "The ground state leaves out spin–orbit coupling, which is strong on Re, and can change or remove the moments, and with them the order and any gap."]}, "run_times": {"this_property": ["Our DFT code, r²SCAN single point, 6 runs (spin-polarised): from 21 s (22 atoms, 64 k-points) to 80 s (44 atoms, 32 k-points) on 16 vCPUs (AMD EPYC), summing to 5.3 min."]}}